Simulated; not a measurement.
{"formula": "K2Li2PuO4", "space_group": "C2/m", "property": "band gap", "method": {"name": "HSE06, without phonons or spin–orbit coupling", "program": "dft", "known_error": "We have no test on such magnets, and in our tests on four magnetic dioxides of actinides HSE06 missed the measured gap by 0.3 eV on average."}, "notes": ["Whether the gap is direct is judged in the zone of the magnetic cell, which is twice as large as the crystal's primitive cell and folds its bands.", "Spin–orbit coupling, which is left out, splits a partly filled f shell, and may change this gap markedly.", "The remaining notes are on the crystal's structure and ground state.", "A partly filled 5f shell has several states in r²SCAN, and a calculation can end in one that is up to 0.1 eV per atom above the lowest, with another gap and another ranking of the magnetic orders.", "r²SCAN puts the filled 5f levels of plutonium too high and the empty ones too low, so the real gap may be much wider than r²SCAN's, as it was by 1.5 to 2 eV in our tests of three dioxides.", "r²SCAN can choose the wrong magnetic order, or give one to a crystal that really has none."], "caution": "The crystal's structure or ground state is in some doubt; see the notes after the results.", "values": {"band_gap_eV": 3.44, "gap_type": "indirect", "least_direct_gap_eV": 3.61, "band_gap_with_spin_orbit_eV": null}, "structure": {"cell": {"a": 12.339, "b": 3.474, "c": 6.405, "beta": 111.82}, "sites": [["K", "4i", 0.1396, 0, 0.567], ["Li", "4i", 0.3172, 0, 0.019], ["Pu", "2a", 0, 0, 0], ["O", "4i", 0.1929, 0, 0.1367], ["O", "4i", 0.4821, 0, 0.2145]], "relaxed_in": "r²SCAN", "starting_structure": "a calculated one from the Alexandria database"}, "ground_state": {"method": "r²SCAN", "program": "dft", "energy_above_hull_meV_per_atom": 17, "band_gap_eV": 1.53, "band_gap_with_spin_orbit_eV": 1.2, "magnetic_order": "antiferromagnetic"}, "notes_on_the_results": {"notes": ["HSE06 with spin–orbit coupling isn't set up here for magnets. The change that the coupling makes in r²SCAN would leave a gap of 3.11 eV, but what it does to this partly filled shell there needn't hold in HSE06.", "The remaining notes are on the crystal's structure and ground state.", "The ground state's moments on plutonium are the spins alone, without the orbital moments that spin–orbit coupling brings. The real moments on plutonium, and their order, may be quite different, or they may vanish."]}, "run_times": {"this_property": ["HSE06 single point with band energies, 2 runs (18 atoms, 36 k-points, bands at 7 k-points, spin-polarised): 7.3 to 11 min each on 16 vCPUs (Intel Xeon).", "PBEsol+U single point, 2 runs (18 atoms, 12 k-points, spin-polarised): 11 to 18 s each on 4 vCPUs (Intel Xeon).", "PBEsol+U search for the lowest filling of the orbitals (18 atoms, 12 k-points, spin-polarised, light settings): 50 s on 4 vCPUs (Intel Xeon).", "Together these used 5.1 vCPU-hours."]}}